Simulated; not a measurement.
{"material": "NbIr", "space_group": "Pmma (51)", "method": "Plane-wave PAW DFT in our DFT code, on a perfect, fully ordered crystal, which may really be disordered, or stable only at another pressure or temperature. The main method, r²SCAN, relaxed it at 0 K within its space group, and searched its primitive cell for a lower electronic or magnetic state. Its Fermi surface is in r²SCAN, PBEsol, LAK (the meta-GGA of Lebeda, Aschebrock and Kümmel), HSE06 and r²SCAN with spin–orbit coupling, all from that structure and any moments, with no further search. Spin–orbit coupling is left out unless it's named. The interpolated bands were cut into sheets at a row of energies, for a thermal mean at 295 K, and Chambers's formula was summed over the electrons' semiclassical orbits on them, without magnetic breakdown. Except in any section on phonons, the scattering isn't calculated. Every state is assumed to have either the same mean free path λ or the same relaxation time, whose size then cancels from the weak-field Hall coefficient. In r²SCAN, PBEsol, LAK, HSE06 and r²SCAN with spin–orbit coupling the sheets are the program's coarser ones, since the run with the usual ones failed. The Hall tensors for assumed scattering in r²SCAN, PBEsol, LAK, HSE06 and r²SCAN with spin–orbit coupling, at 295 K, and any bands' parts of them, come instead from further runs, in which our own code summed the weak-field limit of Chambers's formula over the sheets' triangles, with no orbits. Those sheets were cut at the usual accuracy, though in PBEsol, LAK, HSE06 and r²SCAN with spin–orbit coupling without the program's optional refinement.", "definitions": "The Hall tensor R is that of E = (R B) × J, and is negative for electrons. Its mean is a third of its trace. The Hall density is 1/|eR|, from that mean, and counts the carriers only for a single round pocket. ρλ is the resistivity times an equal path, and its mean is that of the mean conductivity. The Hall mobility is the size of the mean R over the mean resistivity, so in an anisotropic metal it mixes directions. It's left out where the anisotropy is extreme, or puts it above the mobility for every choice of axes. The ballistic conductance is per area of the named plane. x lies along a, y in the plane of a and b, and z at right angles to both.", "tests": "Our tests, as shares of a Hall tensor's largest component (or of 0.5e-10 m³/C, if that is more), for assumed scattering: in the main method, finer meshes and sheets moved about 4,000 metals' tensors at 0 K by a median 0.3%, about one in 100 by over 10%, and the worst by 56%. Our own sum over the triangles stands in for the orbits where the usual sheets failed, where ρλ differs over tenfold between directions, or where the tensors at 0 and 295 K lie very far apart. In PBEsol, VASP with BoltzTraP2 repeated 131 cells of up to 8 atoms within a median 2.5% for equal paths and 5% for equal times, though a tenth were over about 20% off, and the worst 73%. The finer settings moved the mean transverse magnetoresistance at 100 T nm by a median 0.3% of itself and up to 20%, where it's over 0.001%. HSE06's k-mesh is twice as coarse as the others', and neither it nor the phonons' meshes were tested.", "lab_check": "Our Hall coefficients missed their lab check, which was fixed beforehand for equal paths. In 15 nonmagnetic compounds at room temperature, two of them silicides and none an aluminide, the main method's differed from the measured ones by a median 59%, with one sign wrong, and 5 of 14 elements' signs were wrong too. For equal times the compounds' differed by 57%, with no sign wrong. With the phonons' own scattering they differed by 39%, with no sign wrong, in the 14 that gave a value. Most of the measurements are of films or were read off figures, and three doubtful ones were left out. Other studies of three of our worst misses, which we looked for only afterwards, differ from those used by up to tenfold and lie nearer to ours, so these figures may overstate our errors up to twofold.", "series": ["The Ir–Nb system: Hall coefficients"], "doubts": ["Some of these results are doubtful; see the notes after them."], "with_the_phonons'_scattering": "Its phonons weren't calculated, so its stability is unchecked too.", "Hall_coefficient_at_295_K_for_assumed_scattering_1e-10_m3_C": {"r²SCAN": {"equal_mean_free_paths": {"field along a": 0.072, "field along b": 1.44, "field along c": 0.957, "mean": 0.821}, "equal_relaxation_times": {"field along a": 1.28, "field along b": 1.71, "field along c": 0.905, "mean": 1.3}}, "PBEsol": {"equal_mean_free_paths": {"field along a": 0.078, "field along b": 1.5, "field along c": 0.865, "mean": 0.814}, "equal_relaxation_times": {"field along a": 1.28, "field along b": 1.72, "field along c": 0.831, "mean": 1.28}}, "LAK": {"equal_mean_free_paths": {"field along a": 0.02, "field along b": 1.17, "field along c": 0.861, "mean": 0.683}, "equal_relaxation_times": {"field along a": 1.28, "field along b": 1.48, "field along c": 0.771, "mean": 1.18}}, "HSE06": {"equal_mean_free_paths": {"field along a": -0.004, "field along b": 1.28, "field along c": 0.987, "mean": 0.755}, "equal_relaxation_times": {"field along a": 1.14, "field along b": 1.52, "field along c": 0.858, "mean": 1.17}}, "r²SCAN with spin–orbit coupling": {"equal_mean_free_paths": {"field along a": 0.082, "field along b": 1.15, "field along c": 0.994, "mean": 0.743}, "equal_relaxation_times": {"field along a": 1.21, "field along b": 1.5, "field along c": 1.14, "mean": 1.28}}}, "its_mean_for_equal_paths": {"sign": "All 5 methods with a value have it positive, though they share that assumption.", "range_across_methods_1e-10_m3_C": 0.138, "as_percent_of_their_mean_size": 18.0}, "from_that_mean": {"r²SCAN": {"sign": "as of holes", "Hall_density_1e22_per_cm3": 7.6, "Hall_density_per_atom": 1.21, "Hall_mobility_for_each_nm_of_path_cm2_V_s": 0.987}, "PBEsol": {"sign": "as of holes", "Hall_density_1e22_per_cm3": 7.66, "Hall_density_per_atom": 1.22, "Hall_mobility_for_each_nm_of_path_cm2_V_s": 0.989}, "LAK": {"sign": "as of holes", "Hall_density_1e22_per_cm3": 9.14, "Hall_density_per_atom": 1.45, "Hall_mobility_for_each_nm_of_path_cm2_V_s": 0.808}, "HSE06": {"sign": "as of holes", "Hall_density_1e22_per_cm3": 8.27, "Hall_density_per_atom": 1.31, "Hall_mobility_for_each_nm_of_path_cm2_V_s": 0.878}, "r²SCAN with spin–orbit coupling": {"sign": "as of holes", "Hall_density_1e22_per_cm3": 8.4, "Hall_density_per_atom": 1.33, "Hall_mobility_for_each_nm_of_path_cm2_V_s": 0.854}}, "by_band_in_r²SCAN_for_equal_paths": {"about": "The bands near the Fermi level, upwards in energy, but for those with next to no part. Two that a screw axis sticks together on a face of the zone count as one.", "bands": [{"percent_of_the_conductivity": 0.2, "part_of_the_mean_Hall_coefficient_1e-10_m3_C": 0.042}, {"percent_of_the_conductivity": 1.6, "part_of_the_mean_Hall_coefficient_1e-10_m3_C": 0.19}, {"percent_of_the_conductivity": 9.2, "part_of_the_mean_Hall_coefficient_1e-10_m3_C": 0.499}, {"percent_of_the_conductivity": 14.1, "part_of_the_mean_Hall_coefficient_1e-10_m3_C": 0.347}, {"percent_of_the_conductivity": 29.6, "part_of_the_mean_Hall_coefficient_1e-10_m3_C": 0.331}, {"percent_of_the_conductivity": 22.4, "part_of_the_mean_Hall_coefficient_1e-10_m3_C": -0.214}, {"percent_of_the_conductivity": 13.6, "part_of_the_mean_Hall_coefficient_1e-10_m3_C": -0.176}, {"percent_of_the_conductivity": 9.2, "part_of_the_mean_Hall_coefficient_1e-10_m3_C": -0.197}]}, "magnetoresistance": {"about": "The rise of the resistivity in a field, in % and to no finer than 0.001, for equal paths. It depends only on the field times the path. A mean is over fields and currents along x, y and z. These values have no lab check.", "transverse_mean": {"r²SCAN": {"100 T nm": 2.4, "1000 T nm": 43.0}, "PBEsol": {"100 T nm": 2.4, "1000 T nm": 44.0}, "LAK": {"100 T nm": 2.3, "1000 T nm": 42.0}, "HSE06": {"100 T nm": 2.2, "1000 T nm": 41.0}, "r²SCAN with spin–orbit coupling": {"100 T nm": 2.4, "1000 T nm": 50.0}}, "longitudinal_mean": {"r²SCAN": {"100 T nm": 0.62, "1000 T nm": 9.6}, "PBEsol": {"100 T nm": 0.66, "1000 T nm": 10.0}, "LAK": {"100 T nm": 0.62, "1000 T nm": 9.3}, "HSE06": {"100 T nm": 0.56, "1000 T nm": 8.6}, "r²SCAN with spin–orbit coupling": {"100 T nm": 0.48, "1000 T nm": 8.0}}, "in_r²SCAN_at_100_T_nm": {"field along x": {"current along x": 0.97, "current along y": 1.1, "current along z": 1.5}, "field along y": {"current along x": 4.7, "current along y": 0.38, "current along z": 1.8}, "field along z": {"current along x": 3.8, "current along y": 1.2, "current along z": 0.52}}}, "Fermi_surface": {"r²SCAN": {"rho_lambda_1e-16_ohm_m2": {"along a": 10.9, "along b": 6.61, "along c": 8.51, "mean": 8.32}, "mean_speed_1e5_m_s": 5.37, "ballistic_conductance_1e15_S_m2": {"(001)": 0.815, "(100)": 0.695, "(010)": 0.959, "(110)": 0.968, "(101)": 0.824, "(011)": 0.997, "(111)": 0.998}}, "PBEsol": {"rho_lambda_1e-16_ohm_m2": {"along a": 10.8, "along b": 6.6, "along c": 8.32, "mean": 8.24}, "mean_speed_1e5_m_s": 5.16, "ballistic_conductance_1e15_S_m2": {"(001)": 0.83, "(100)": 0.704, "(010)": 0.965, "(110)": 0.973, "(101)": 0.839, "(011)": 1.01, "(111)": 1.01}}, "LAK": {"rho_lambda_1e-16_ohm_m2": {"along a": 11.0, "along b": 6.61, "along c": 8.87, "mean": 8.45}, "mean_speed_1e5_m_s": 5.34, "ballistic_conductance_1e15_S_m2": {"(001)": 0.787, "(100)": 0.682, "(010)": 0.953, "(110)": 0.963, "(101)": 0.798, "(011)": 0.985, "(111)": 0.986}}, "HSE06": {"rho_lambda_1e-16_ohm_m2": {"along a": 11.3, "along b": 6.68, "along c": 9.03, "mean": 8.6}, "mean_speed_1e5_m_s": 6.09, "ballistic_conductance_1e15_S_m2": {"(001)": 0.772, "(100)": 0.66, "(010)": 0.941, "(110)": 0.95, "(101)": 0.782, "(011)": 0.971, "(111)": 0.972}}, "r²SCAN with spin–orbit coupling": {"rho_lambda_1e-16_ohm_m2": {"along a": 12.3, "along b": 6.66, "along c": 8.83, "mean": 8.7}, "mean_speed_1e5_m_s": 4.86, "ballistic_conductance_1e15_S_m2": {"(001)": 0.784, "(100)": 0.623, "(010)": 0.95, "(110)": 0.952, "(101)": 0.786, "(011)": 0.974, "(111)": 0.971}}}, "at_0_K": {"Hall_coefficient_1e-10_m3_C": {"r²SCAN": {"equal_mean_free_paths": {"field along a": 0.05, "field along b": 1.25, "field along c": 0.706, "mean": 0.669}, "equal_relaxation_times": {"field along a": 1.26, "field along b": 1.73, "field along c": 0.836, "mean": 1.27}}}, "largest_change_of_a_component_with_finer_meshes_and_sheets_in_r²SCAN": {"equal_mean_free_paths": {"1e-10_m3_C": 0.008, "percent_of_the_largest_component": 0.6}, "equal_relaxation_times": {"1e-10_m3_C": 0.008, "percent_of_the_largest_component": 0.5}}}, "copper_calculated_likewise": {"Hall_coefficient_at_295_K_1e-10_m3_C": {"with_the_phonons'_scattering": {"r²SCAN": -0.399, "PBEsol": -0.389, "RPBE": -0.477}, "equal_mean_free_paths": {"r²SCAN": -0.357, "PBEsol": -0.358, "LAK": -0.35, "HSE06": -0.375}, "equal_relaxation_times": {"r²SCAN": -0.452, "PBEsol": -0.453, "LAK": -0.444, "HSE06": -0.472}}, "transverse_magnetoresistance_at_100_T_nm_percent": {"r²SCAN": 0.027, "PBEsol": 0.027, "LAK": 0.027, "HSE06": 0.028}}, "structure_in_r²SCAN": {"conventional_cell": {"lengths_A": [13.7523, 2.8576, 4.8453], "angles_deg": [90.0, 90.0, 90.0]}, "primitive_vectors_A": [[13.7523, 0.0, 0.0], [0.0, 2.8576, 0.0], [0.0, 0.0, 4.8453]], "fractional_sites": [["Nb", 0.25, 0.0, 0.0454], ["Nb", 0.75, 0.0, 0.9546], ["Nb", 0.0851, 0.0, 0.6703], ["Nb", 0.4149, 0.0, 0.6703], ["Nb", 0.9149, 0.0, 0.3297], ["Nb", 0.5851, 0.0, 0.3297], ["Ir", 0.25, 0.5, 0.5357], ["Ir", 0.75, 0.5, 0.4643], ["Ir", 0.0826, 0.5, 0.173], ["Ir", 0.4174, 0.5, 0.173], ["Ir", 0.9174, 0.5, 0.827], ["Ir", 0.5826, 0.5, 0.827]]}, "notes_on_the_results": {"doubts": ["In HSE06 the program warned of a possible lower state, with a gap or unpaired spins, though true metals can get that warning too. None was searched for."]}, "run_times": ["r²SCAN relaxation of the crystal, with a search for lower electronic states, in our DFT code (12 atoms): 1,008 s on 32 vCPUs (Intel Xeon).", "r²SCAN Fermi sheets at 295 K, with their orbits in a magnetic field, in our DFT code, in which at least one calculation stopped for want of memory: 329 s on 16 vCPUs (Intel Xeon).", "r²SCAN Fermi sheets at 295 K, with their orbits in a magnetic field, in our DFT code (12 atoms): 208 s on 16 vCPUs (Intel Xeon).", "r²SCAN Fermi sheets at 0 K, with their orbits in a magnetic field, in our DFT code, 2 runs (12 atoms): 120 to 206 s each on 16 vCPUs (AMD EPYC 9755, Intel Xeon).", "PBEsol Fermi sheets at 295 K, with their orbits in a magnetic field, in our DFT code, in which at least one calculation stopped for want of memory: 192 s on 16 vCPUs (AMD EPYC 9755).", "PBEsol Fermi sheets at 295 K, with their orbits in a magnetic field, in our DFT code (12 atoms): 103 s on 16 vCPUs (AMD EPYC).", "LAK Fermi sheets at 295 K, with their orbits in a magnetic field, in our DFT code, in which at least one calculation stopped for want of memory: 127 s on 16 vCPUs (AMD EPYC).", "LAK Fermi sheets at 295 K, with their orbits in a magnetic field, in our DFT code (12 atoms): 196 s on 16 vCPUs (Intel Xeon).", "HSE06 Fermi sheets at 295 K, with their orbits in a magnetic field, in our DFT code, in which at least one calculation stopped for want of memory: 360 s on 16 vCPUs (AMD EPYC 9755).", "HSE06 Fermi sheets at 295 K, with their orbits in a magnetic field, in our DFT code (12 atoms): 101 s on 16 vCPUs (Intel Xeon).", "r²SCAN with spin–orbit coupling Fermi sheets at 295 K, with their orbits in a magnetic field, in our DFT code, in which at least one calculation stopped for want of memory: 767 s on 16 vCPUs (AMD EPYC 9755).", "r²SCAN with spin–orbit coupling Fermi sheets at 295 K, with their orbits in a magnetic field, in our DFT code (12 atoms): 261 s on 16 vCPUs (AMD EPYC 9755).", "r²SCAN Fermi sheets at 295 K, for the sum over their triangles, in our DFT code (12 atoms): 1,046 s on 16 vCPUs (Intel Xeon 6975P-C).", "PBEsol Fermi sheets at 295 K, for the sum over their triangles, in our DFT code (12 atoms): 100 s on 16 vCPUs (Intel Xeon).", "LAK Fermi sheets at 295 K, for the sum over their triangles, in our DFT code (12 atoms): 110 s on 16 vCPUs (AMD EPYC).", "HSE06 Fermi sheets at 295 K, for the sum over their triangles, in our DFT code (12 atoms): 84 s on 16 vCPUs (AMD EPYC).", "r²SCAN with spin–orbit coupling Fermi sheets at 295 K, for the sum over their triangles, in our DFT code (12 atoms): 362 s on 16 vCPUs (AMD EPYC)."]}